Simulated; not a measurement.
{"formula": "SrY2F8", "space_group": "P4/mmm", "property": "relaxed structure and formation energy", "method": {"name": "r²SCAN", "program": "dft", "known_error": "On oxides and halides in our tests, it missed measured formation enthalpies by 0.07 eV per atom and volumes by 1% on average. Its competing phases and elements may have used any of our builds. Put on one zero, their energies agreed within 0.13 meV per atom in nine of ten, but about one magnetic run in fifty ended in another state."}, "notes": ["A learned potential took the relaxation's first steps, and DFT finished it. No distortion of lower symmetry was looked for, except any that an order of spins or orbitals brings, so the crystal may be unstable against one.", "The hull is built from a list of measured and predicted phases of these elements, in the same method. Most of those were relaxed by a learned potential and then loosely by DFT, which in a few left the potential's cell as it was.", "In our tests the cohesive energies of 22 transition metals missed by 0.4 eV per atom on average, and a compound carries its elements' errors in proportion.", "The formation energy is relative to fcc Sr (ferromagnetic in r²SCAN, unlike the real metal; the moments lower that metal by about 8 meV per Sr atom), hcp Y (ferromagnetic in r²SCAN, unlike the real metal; the moments lower that metal by about 40 meV per Y atom) and F₂ molecules.", "The gap of a halide in r²SCAN is typically 25 to 35% too narrow, by our tests."], "values": {"formation_energy_eV_per_atom": -4.342, "energy_above_hull_meV_per_atom": 91, "cohesive_energy_eV_per_atom": 5.89, "band_gap_eV": 7.54, "gap_is_direct": true, "least_direct_gap_eV": 7.54, "density_g_per_cm3": 4.09, "volume_Å3_per_atom": 15.42, "magnetic_order": "none", "dimensions_of_bonding": 3, "is_polar": false, "nearest_neighbours_Å": {"Y–F": 2.28, "Sr–F": 2.5}, "neighbours": {"Sr": "8 F at 2.50 Å [distorted SrF₈ cube]", "Y": "8 F at 2.28 Å [YF₈ cube]", "F": "2 Y at 2.28 Å and 1 Sr at 2.50 Å"}, "shortest_distances_of_other_pairs_Å": {"Y–Y": 3.81, "Sr–Y": 3.98}, "lowest_mixture_of_other_formulas": [{"formula": "Sr4Y3F17", "space_group": "P1", "share_of_atoms": 0.545, "formation_energy_eV_per_atom": -4.388, "structure_is_by_analogy": true}, {"formula": "YF3", "space_group": "Pnma", "share_of_atoms": 0.455, "formation_energy_eV_per_atom": -4.486, "structure_is_from": "the Materials Project"}], "energy_above_that_mixture_meV_per_atom": 91}, "structure": {"cell": {"a": 5.383, "c": 5.855}, "sites": [["Sr", "1a", 0, 0, 0], ["Y", "2e", 0, 0.5, 0.5], ["F", "8r", 0.2444, 0.2444, 0.2843]], "relaxed_in": "r²SCAN", "before_relaxation": {"source": "a calculated one from the Alexandria database", "space_group": "P4/mmm", "cell": {"a": 5.448, "c": 5.913}, "sites": [["Sr", "1a", 0, 0, 0], ["Y", "2e", 0, 0.5, 0.5], ["F", "8r", 0.2443, 0.2443, 0.2842]]}}, "notes_on_the_results": {"notes": ["Through its 8 F, Sr shares edges with 8 Y. Through its 8 F, Y shares edges with 4 Sr and 4 Y.", "Another structure of this formula, one built by analogy with a form of BaY₂F₈, in space group C2/m, lies 68 meV per atom below the crystal. That structure has a formation energy of −4.410 eV per atom and 13.2 Å³ per atom, and is listed with 11 atoms in its primitive cell. On its own mesh of k-points, that structure's gap is 7.9 eV in r²SCAN.", "No moments survive from a start with parallel spins.", "The band gap is direct, at Γ."]}, "run_times": {"relaxation_and_ground_state": ["The learned potential PET-MAD, first guess at the structure, which DFT may not use (11 atoms): 9 s on 4 vCPUs (AMD EPYC).", "r²SCAN single point, 2 runs (11 atoms): 7 s (54 k-points, spin-polarised) and 8 s (250 k-points) on 4 vCPUs (AMD EPYC).", "r²SCAN relaxation (11 atoms, 54 k-points, 5 steps): 7 s on 4 vCPUs (AMD EPYC).", "r²SCAN single point with band energies, 2 runs (11 atoms, 54 k-points): 6 s (bands at 3 k-points) and 10 s (bands at 58 k-points) on 4 vCPUs (AMD EPYC).", "Together these used 3.1 vCPU-minutes."]}}